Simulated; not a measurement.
{"formula": "SrCa2F7", "space_group": "Cm", "property": "effective masses", "method": {"name": "r²SCAN without spin–orbit coupling or phonons, as the bare bands' conductivity masses, averaged over each edge's carriers at 300 K", "program": "The DFT code and BoltzTraP2 26.3.1"}, "notes": ["A carrier's mass is the harmonic mean over directions.", "The distance to the next band is the least at one k-point, among the states within 0.1 eV of the edge.", "A density-of-states mass is that of one band with both spins which would hold as many carriers.", "The moments are held in their order, which a real crystal may have lost at 300 K. Another order, even of nearly the same energy, can halve or double a heavy mass.", "Values are capped at 50 mₑ. A heavier mass is only rough, and the interpolation's noise can make it far too light.", "Coordinates of k are in the reciprocal axes of the conventional cell.", "The remaining notes are on the crystal's structure and ground state.", "Where the moments lie on non-metals, the gap in r²SCAN can be far narrower than a hybrid functional's.", "r²SCAN can choose the wrong magnetic order, or give one to a crystal that really has none."], "caution": "Some of these results are doubtful; see the notes after them.", "values": {"electron_mass_mₑ": "over 50", "electron_masses_by_direction_mₑ": {"along a": 27, "along b": "over 50", "normal to the ab plane": "over 50"}, "electron_density_of_states_mass_mₑ": 19, "effective_density_of_conduction_states_at_300_K_per_cm3": 2.2e+21, "conduction_bottom_at": "near k = (0.64, 0, 0.07)", "distance_to_the_next_conduction_band_of_its_spin_eV": "over 5", "distance_to_the_conduction_bottom_of_the_other_spin_eV": "over 5", "hole_mass_mₑ": 9.0, "hole_masses_by_direction_mₑ": {"at 3° from a": 6.4, "along b": 9.6, "at 3° from the normal to the ab plane": 14}, "hole_density_of_states_mass_mₑ": 9.9, "effective_density_of_valence_states_at_300_K_per_cm3": 7.8e+20, "valence_top_at": "zone-boundary point k = (1, 0, 0)", "distance_to_the_next_valence_band_of_its_spin_eV": 0.02, "distance_to_the_valence_top_of_the_other_spin_eV": 0.02}, "structure": {"cell": {"a": 6.791, "b": 3.982, "c": 9.895, "beta": 93.66}, "sites": [["Sr", "2a", 0, 0, 0], ["Ca", "2a", 0.2844, 0, 0.3531], ["Ca", "2a", 0.639, 0, 0.6674], ["F", "2a", 0.2982, 0, 0.588], ["F", "2a", 0.3477, 0, 0.0906], ["F", "2a", 0.6182, 0, 0.4358], ["F", "2a", 0.6483, 0, 0.1765], ["F", "2a", 0.6585, 0, 0.9021], ["F", "2a", 0.9367, 0, 0.2814], ["F", "2a", 0.9794, 0, 0.7436]], "relaxed_in": "r²SCAN", "starting_structure": "a calculated one from the Alexandria database"}, "ground_state": {"method": "r²SCAN", "program": "dft", "energy_above_hull_meV_per_atom": 63, "magnetic_order": "ferromagnetic", "kind_of_order_is_decided_in_this_method": false}, "notes_on_the_results": {"notes": ["Electrons, whose edge lies at a point near k = (0.64, 0, 0.07): 27.3 mₑ along a, 71 along b and 4700 normal to the ab plane, with a harmonic mean of 59. Their density-of-states mass, that of one band with both spins which would hold as many carriers as all their valleys do, is 19.5 mₑ. At the edge's own wavevector, the next band of its spin lies 7.77 eV higher. Among the states within 0.1 eV of the edge, that vertical distance falls to about 6.76 eV. The other spin's edge lies about 6.83 eV higher.", "The gap of these bands, 1.29 eV, is well under HSE06's, 2.85, so their edges may be other states than the real ones, or have other shapes.", "The remaining notes are on the crystal's structure and ground state.", "The magnetic order is undecided, since the lowest states are too close to rank with confidence."], "on_the_method": {"known_error": "We have no test on magnets or on bands as narrow as its electrons' and holes', whose masses depend strongly on the functional, and whose real carriers often hop as small polarons."}}, "run_times": {"this_property": ["r²SCAN single point with band energies, 5 runs (10 atoms, 288 k-points, spin-polarised): from 13 s (bands at 1 k-point) to 31 s (bands at 320 k-points) on 16 vCPUs (AMD EPYC), summing to 2.0 min.", "BoltzTraP2, band interpolation and Boltzmann transport (10 atoms, 10 bands, 376 irreducible k-points): 9 s on 4 vCPUs (Intel Xeon).", "Together these used 33 vCPU-minutes."]}}